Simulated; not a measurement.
{"formula": "C6H6N2S", "space_group": "P2_1/c", "property": "orbital make-up of the electronic states", "method": {"name": "r²SCAN+rVV10, with Löwdin's projections of the states", "program": "our DFT code", "known_error": "In our tests on 61 crystals, our DFT code and VASP agreed within 0.05 eV on a centre and 1 point on a share nine times in ten, but another choice of orbitals often changes a share by 10 to 60% of itself, and typically moves a centre by 0.1 eV, or by 0.3 for an early metal's d and 0.7 for a metal's p."}, "notes": ["Our DFT code projects the states on free atoms' orbitals, made orthogonal by Löwdin's method, and our own script averages over energy, so counts and shares are approximate.", "A shell's centre is the mean energy of the middle 80% of its filled states, over all its element's atoms, and its marks are the means around their 10% and 90% points. Its count includes its share of the bonds, so a formally empty shell has one too.", "Energies are from the valence-band top, and states are counted down to −12 eV. A shell may have gaps between its marks, so its centre is a mean and needn't be a level. Weight in a distant band can pull a mark far out, and the centre too.", "The shares of the highest filled and the lowest empty state are means over any states that are degenerate with them. Those within 0.3 eV can differ, since a flatter band nearby can outweigh that state.", "The rest of the states lies in shells that aren't named, such as most elements' outer s, or in no orbital, as between the atoms.", "The remaining notes are on the crystal's structure and ground state.", "In a crystal of molecules, the gap in r²SCAN+rVV10 was typically 35 to 45% narrower than by G₀W₀ in our tests."], "caution": "Some of these results are doubtful; see the notes after them.", "structure": {"cell": {"a": 5.724, "b": 7.379, "c": 15.293, "beta": 107.02}, "sites": [["C", "4e", 0.0102, 0.2223, 0.0793], ["C", "4e", 0.0535, 0.0386, 0.1218], ["C", "4e", 0.0819, 0.2528, 0.8449], ["C", "4e", 0.1368, 0.0833, 0.8852], ["C", "4e", 0.1597, 0.7064, 0.2009], ["C", "4e", 0.3373, 0.6628, 0.7042], ["H", "4e", 0.2122, 0.5765, 0.2336], ["H", "4e", 0.2044, 0.0657, 0.5492], ["H", "4e", 0.225, 0.1479, 0.3502], ["H", "4e", 0.3226, 0.0458, 0.9219], ["H", "4e", 0.3741, 0.2523, 0.6044], ["H", "4e", 0.5277, 0.6917, 0.7392], ["N", "4e", 0.2109, 0.1873, 0.5819], ["N", "4e", 0.2875, -0.0003, 0.1658], ["S", "4e", 0.271, 0.6939, 0.9676]], "relaxed_in": "r²SCAN+rVV10", "starting_structure": "a measured one from the Crystallography Open Database"}, "values": {"filled_shells": {"C 2p": {"electrons_per_atom": 2.7, "centre_eV": -5.38, "lower_mark_eV": -10.3, "upper_mark_eV": -1.7}, "H 1s": {"electrons_per_atom": 0.6, "centre_eV": -6.66, "lower_mark_eV": -10.5, "upper_mark_eV": -3.5}, "N 2p": {"electrons_per_atom": 3.8, "centre_eV": -5.07, "lower_mark_eV": -9.9, "upper_mark_eV": -1.1}, "S 3p": {"electrons_per_atom": 4.4, "centre_eV": -1.28, "lower_mark_eV": -4.8, "upper_mark_eV": -0.1}}, "shares_within_0.3_eV_of_the_valence_band_top_percent": {"S 3p": 84, "N 2p": 7, "C 2p": 5, "H 1s": 1, "the rest": 3}, "shares_within_0.3_eV_of_the_conduction_band_bottom_percent": {"C 2p": 57, "N 2p": 23, "S 3p": 14, "H 1s": 1, "the rest": 5}, "shares_of_the_highest_filled_state_percent": {"S 3p": 88, "N 2p": 5, "C 2p": 4, "H 1s": 1, "the rest": 3}, "shares_of_the_lowest_empty_state_percent": {"C 2p": 58, "N 2p": 21, "S 3p": 14, "H 1s": 1, "the rest": 5}}, "ground_state": {"method": "r²SCAN+rVV10", "program": "our DFT code", "energy_above_hull_meV_per_atom": 187, "magnetic_order": "none"}, "notes_on_the_results": {"notes": ["What a shell has below the lowest energy that is counted, as in the 2s bands of N, O and F, is left out, so its count can be short. That limit may run through a band here, so the marks and centres of C 2p and H 1s may depend on it.", "The remaining notes are on the crystal's structure and ground state.", "Its volume ends 8% smaller than in the measured structure from which it began. The calculation leaves out thermal and zero-point expansion."]}, "run_times": {"this_property": ["Our DFT code, r²SCAN+rVV10 single point with density of states (60 atoms, 60 k-points, 320-point k-mesh for the density of states): 64 s on 16 vCPUs (AMD EPYC)."]}}